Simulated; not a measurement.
{"formula": "Rb2TlCl3", "space_group": "Immm", "property": "relaxed structure and formation energy", "method": {"name": "r²SCAN+rVV10", "program": "our DFT code"}, "notes": ["A learned potential took the relaxation's first steps, and DFT finished it. No distortion of lower symmetry was looked for, except any that an order of spins or orbitals brings, so the crystal may be unstable against one.", "The values with spin–orbit coupling rest on a further run, with no atom moved. All the others leave it out. In our tests on six compounds, our DFT code and VASP differed by 0.01 eV per atom on average in the coupling's effect on the formation energy.", "The hull is built from a list of measured and predicted phases of these elements, in the same method. Most of those were relaxed by a learned potential and then loosely by DFT, which in a few left the potential's cell as it was.", "Without spin–orbit coupling, which lowers free atoms of Tl, Pb, Bi and Po, the cohesive energy is too high.", "A label such as Cl1 counts that element's sites, in the structure's order.", "The formation energy is relative to bcc Rb, hcp Tl and Cl₂ molecules.", "Our list of phases has no other structure of this formula, so none was compared.", "Without spin–orbit coupling, the gap in r²SCAN+rVV10 of a halide of Tl or Pb is typically about 10% too narrow.", "With spin–orbit coupling a gap in r²SCAN+rVV10 is usually too narrow, so it needn't be nearer the real one than the gap without."], "structure": {"cell": {"a": 4.584, "b": 6.475, "c": 13.748}, "sites": [["Rb", "4i", 0, 0, 0.3336], ["Tl", "2a", 0, 0, 0], ["Cl", "2d", 0.5, 0, 0.5], ["Cl", "4j", 0.5, 0, 0.1638]], "relaxed_in": "r²SCAN+rVV10", "before_relaxation": {"source": "a calculated one from the Open Quantum Materials Database", "space_group": "Immm", "cell": {"a": 4.665, "b": 6.579, "c": 13.969}, "sites": [["Rb", "4i", 0, 0, 0.3338], ["Tl", "2a", 0, 0, 0], ["Cl", "2d", 0.5, 0, 0.5], ["Cl", "4j", 0.5, 0, 0.1636]]}}, "values": {"formation_energy_eV_per_atom": -1.91, "energy_above_hull_meV_per_atom": 16, "cohesive_energy_eV_per_atom": 3.24, "band_gap_eV": 4.33, "gap_is_direct": false, "least_direct_gap_eV": 4.4, "density_g_per_cm3": 3.92, "volume_Å3_per_atom": 34.01, "magnetic_order": "none", "formation_energy_with_spin_orbit_eV_per_atom": -1.881, "band_gap_with_spin_orbit_eV": 3.86, "least_direct_gap_with_spin_orbit_eV": 3.93, "dimensions_of_bonding": 3, "is_polar": false, "nearest_neighbours_Å": {"Tl–Cl": 3.21, "Rb–Cl": 3.24}, "neighbours": {"Rb": "6 Cl (4 at 3.24 and 2 at 3.27 Å) [RbCl₆ octahedron]", "Tl": "6 Cl (4 at 3.21 and 2 at 3.24 Å) [TlCl₆ octahedron]", "Cl1": "2 Tl at 3.24 Å and 4 Rb at 3.24 Å", "Cl2": "2 Tl at 3.21 Å and 4 Rb (2 at 3.24 and 2 at 3.27 Å)"}, "lowest_mixture_of_other_formulas": [{"formula": "RbCl", "space_group": "Pm-3m", "share_of_atoms": 0.667, "formation_energy_eV_per_atom": -2.282, "structure_is_from": "the Materials Project"}, {"formula": "TlCl", "space_group": "Pm-3m", "share_of_atoms": 0.333, "formation_energy_eV_per_atom": -1.214, "structure_is_from": "the Materials Project"}], "energy_above_that_mixture_meV_per_atom": 16}, "notes_on_the_results": {"notes": ["Through its 6 Cl, Tl shares edges with 2 Tl, and corners with 2 Tl (Tl–Cl–Tl 180°). That count leaves out Rb.", "The RbCl in the mixture lies 5 meV per atom below its usual form, which is in space group Fm-3m (COD 9009736).", "The relaxed crystal is itself among the listed phases, one from OQMD.", "No moments survive from a start with parallel spins.", "The band gap is indirect, from a point near k = (0.33, 0.5, 0.5) to the zone-boundary point k = (0, 0.5, 0.5). The least direct gap lies at the zone-boundary point k = (0, 0.5, 0.5). Here k is in the reciprocal axes of the conventional cell."], "on_the_method": {"known_error": "On compounds with a large volume per atom in our tests, it missed measured formation enthalpies by 0.06 eV per atom and volumes by 1.7% on average. Its competing phases and elements may have used any of our builds. Put on one zero, their energies agreed within 0.13 meV per atom in nine of ten, but about one magnetic run in fifty ended in another state."}}, "run_times": {"relaxation_and_ground_state": ["The learned potential PET-MAD, first guess at the structure, which DFT may not use (6 atoms): 12 s on 4 vCPUs (AMD EPYC).", "Our DFT code, r²SCAN+rVV10 single point, 2 runs (6 atoms): 4 s (36 k-points) and 5 s (48 k-points, spin-polarised) on 4 vCPUs.", "Our DFT code, r²SCAN+rVV10 relaxation (6 atoms, 48 k-points, 5 steps): 10 s on 4 vCPUs (Intel Xeon).", "Our DFT code, r²SCAN+rVV10 relaxation (6 atoms, 192 k-points, 3 steps): 4 s on 16 vCPUs (Intel Xeon).", "Our DFT code, r²SCAN+rVV10 single point with band energies, 3 runs (6 atoms, 48 k-points): from 6 s (bands at 11 k-points) to 9 s (bands at 79 k-points) on 4 vCPUs, summing to 22 s.", "Our DFT code, r²SCAN+rVV10+SOC single point with band energies (6 atoms, 36 k-points, bands at 10 k-points): 9 s on 4 vCPUs (Intel Xeon).", "Our DFT code, r²SCAN+rVV10+SOC single point with band energies (6 atoms, 36 k-points, with a search for the band edges over many further k-points): 7 s on 16 vCPUs (Intel Xeon).", "Together these used 7.1 vCPU-minutes."]}}